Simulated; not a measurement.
{"formula": "Zr4Ni2In5", "space_group": "P2/m", "property": "optical response and colour of a metal", "method": {"name": "r²SCAN", "program": "dft", "known_error": "In our tests on 21 metals, its reflectance near 633 nm missed the measured one by 4 percentage points in the median, but by 19 to 28 in copper, TiN and AuAl₂, and in an earlier test by 38 in VN."}, "notes": ["The spectrum is that of independent particles, without local fields or spin–orbit coupling. The free electrons' damping isn't calculated, but taken as 0.1 eV. The transitions between bands are smeared by 0.1 eV, and their lifetimes, which would smooth peaks and dips, are left out.", "A reflectance is a flat surface's at normal incidence, and the colour is that of its mirror reflection in daylight. They and ε are means over polarisations. The film is free-standing and has that mean ε, and the sunlight is AM1.5G. The sphere is far smaller than the wavelength, and a value for a range is a mean over photon energy.", "The lowest plasmon is taken as the first energy at which ε₁ rises through zero with an ε₂ under 2, or under 5 if that zero is sharp. The strongest peak of energy loss can lie far higher. Over 8 eV ε₁ often grazes zero, so the plasmon can be many eV wide, and another zero could have counted. Its energy hasn't been tested against measurement."], "structure": {"cell": {"a": 7.465, "b": 3.336, "c": 9.004, "beta": 94.53}, "sites": [["Zr", "2m", 0.2934, 0, 0.5619], ["Zr", "2m", 0.3146, 0, 0.1556], ["Ni", "2n", 0.4262, 0.5, 0.3709], ["In", "1b", 0, 0.5, 0], ["In", "2n", 0.041, 0.5, 0.3328], ["In", "2n", 0.3441, 0.5, 0.8581]], "relaxed_in": "r²SCAN", "starting_structure": "a calculated one, made by putting other elements into a structure from the Materials Project or the Crystallography Open Database and relaxing it with the learned potential PET-OMat"}, "values": {"unscreened_plasma_energy_of_free_electrons_eV": 2.84, "least_unscreened_plasma_energy_over_polarisations_eV": 2.18, "polarisation_of_plasmon_and_onset": "in the direction in which the crystal conducts best", "lowest_plasmon_eV": 14.04, "interband_onset_eV": null, "reflectance_percent": {"450 nm": 50, "550 nm": 52, "633 nm": 53, "650 nm": 54}, "permittivity_at_633_nm": {"ε1": 3.3, "ε2": 22}, "interband_ε2": {"0.5 eV": 54, "0.75 eV": 38, "1 eV": 33, "1.25 eV": 29, "1.5 eV": 30, "2 eV": 22, "3 eV": 17, "5 eV": 11}, "colour_CIELAB": {"L*": 78, "a*": 0, "b*": 2, "C*": 2}, "sunlight_absorbed_by_an_opaque_piece_percent": 44, "daylight_through_a_10_nm_film_percent": 21, "width_of_hyperbolic_range_eV": 0.0, "absorption_of_a_small_sphere_in_water_um2_per_um3": {"400 to 700 nm": 13, "700 to 1350 nm": 4.4}, "mean_interband_ε2_from_800_to_2500_nm": 35}, "ground_state": {"method": "r²SCAN", "program": "dft", "energy_above_hull_meV_per_atom": 13, "magnetic_order": "none"}, "notes_on_the_results": {"notes": ["The free electrons' plasma energy is 2.84 eV (3.8 along b, 2.2 nearly perpendicular to the bc plane and 2.2 at 5° from c). The plasmon is given for light polarised in the direction in which the crystal conducts best. That polarisation's ε₁ first rises through zero at 0.77 eV, but with an ε₂ of 32 that is too damped to count as a plasmon. The lowest zero that is sharp, or has little loss, is the plasmon at 14.04 eV.", "For light polarised in the direction in which the crystal conducts best, the ε₂ of the transitions between bands is already over 1 at 0.3 eV, the lowest energy that is looked at, so no onset is given. A clear window, in which it stays under 1 just above the plasmon, is looked for only where the plasmon lies under 5 eV.", "At 633 nm, depending on the polarisation, the reflectance runs from 52 to 54%, a contrast of 2 points.", "The absorption of a small sphere of it in water has no strong, clear peak between 0.5 and 5 eV, but rises to 48 μm² per μm³ by 5 eV. The sphere's plasmon needs ε₁ near −3.5 and a small ε₂.", "From 0.3 eV, the lowest energy that is looked at, to 0.78 eV, ε₁ is negative for one polarisation and positive for another, and that is the widest of several such stretches. But to count as hyperbolic it has to be larger in size than ε₂ in both, and no such range is 0.05 eV wide. Within that stretch it comes nearest at 0.50 eV, where ε is −23 + 50i along b and 18 + 55i at 20° from a."]}, "run_times": {"this_property": ["r²SCAN single point with independent-particle optics (11 atoms, 270 k-points, 171 bands, k·p interpolation between the k-points): 60 s on 16 vCPUs (AMD EPYC)."]}}